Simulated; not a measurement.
{"formula": "Ra2PoBr2", "space_group": "P-3m1", "property": "relaxed structure and formation energy", "method": {"name": "r²SCAN+rVV10", "program": "our DFT code", "known_error": "On compounds with a large volume per atom in our tests, it missed measured formation enthalpies by 0.06 eV per atom and volumes by 1.7% on average."}, "notes": ["A learned potential took the relaxation's first steps, and DFT finished it. No distortion of lower symmetry was looked for, except any that an order of spins or orbitals brings, so the crystal may be unstable against one.", "The values with spin–orbit coupling rest on a further run, with no atom moved. All the others leave it out. In our tests on six compounds, our DFT code and VASP differed by 0.01 eV per atom on average in the coupling's effect on the formation energy.", "The hull is built from a list of measured and predicted phases of these elements, in the same method. Most of those were relaxed by a learned potential and then loosely by DFT, which in a few left the potential's cell as it was.", "Without spin–orbit coupling, which lowers free atoms of Tl, Pb, Bi and Po, the cohesive energy is too high.", "The density takes Po's mass number as 209.", "Our list of phases has no other structure of this formula, so none was compared.", "Nearly all the compounds of Po and Ra from which the hull is built are copies of like elements' compounds, so a missing competing phase is likelier than usual.", "Polonium and radium have no stable isotopes, so this crystal is radioactive.", "Without spin–orbit coupling, the gap in r²SCAN+rVV10 of a compound of Pb, Bi or Po can be far wider than the real one, as it is in PbTe and Bi₂Te₃.", "With spin–orbit coupling a gap in r²SCAN+rVV10 is usually too narrow, so it needn't be nearer the real one than the gap without."], "structure": {"cell": {"a": 5.375, "c": 8.774}, "sites": [["Ra", "2d", "1/3", "2/3", 0.2331], ["Po", "1a", 0, 0, 0], ["Br", "2d", "1/3", "2/3", 0.6262]], "relaxed_in": "r²SCAN+rVV10", "before_relaxation": {"source": "a guess, made by putting other elements into another crystal's structure, with its cell estimated from like compounds, by learned potentials and a fit to DFT's volumes", "space_group": "P-3m1", "cell": {"a": 5.369, "c": 9.051}, "sites": [["Ra", "2d", "1/3", "2/3", 0.2195], ["Po", "1a", 0, 0, 0], ["Br", "2d", "1/3", "2/3", 0.6221]]}}, "values": {"formation_energy_eV_per_atom": -2.182, "energy_above_hull_meV_per_atom": 27, "cohesive_energy_eV_per_atom": 3.93, "band_gap_eV": 2.82, "gap_is_direct": true, "least_direct_gap_eV": 2.82, "density_g_per_cm3": 6.21, "volume_Å3_per_atom": 43.91, "magnetic_order": "none", "formation_energy_with_spin_orbit_eV_per_atom": -2.141, "band_gap_with_spin_orbit_eV": 2.22, "least_direct_gap_with_spin_orbit_eV": 2.22, "dimensions_of_bonding": 3, "is_polar": false, "nearest_neighbours_Å": {"Ra–Br": 3.34, "Ra–Po": 3.72}, "neighbours": {"Ra": "4 Br (3 at 3.34 and 1 at 3.45 Å) and 3 Po at 3.72 Å [RaBr₄, all to one side, with angles of 68 and 107°]", "Po": "6 Ra at 3.72 Å [octahedron]", "Br": "4 Ra (3 at 3.34 and 1 at 3.45 Å)"}, "lowest_mixture_of_other_formulas": [{"formula": "RaBr2", "space_group": "Pnma", "share_of_atoms": 0.6, "formation_energy_eV_per_atom": -2.511, "structure_is_by_analogy": true}, {"formula": "RaPo", "space_group": "Fm-3m", "share_of_atoms": 0.4, "formation_energy_eV_per_atom": -1.755, "structure_is_by_analogy": true}], "energy_above_that_mixture_meV_per_atom": 27}, "notes_on_the_results": {"notes": ["Through its 4 Br, Ra shares edges with 3 Ra, and corners with 6 Ra (Ra–Br–Ra 107°). That count leaves out Po.", "The formation energy is relative to bcc Ra, simple cubic Po and solid Br₂.", "The relaxed crystal is itself among the listed phases, one built by analogy with a form of Ba₂TeBr₂.", "No moments survive from a start with parallel spins.", "The band gap is direct, at Γ. The valence bands are as high at a point near k = (0.03, 0, 0.17), to within 0.01 eV. Here k is in the reciprocal axes of the conventional cell."]}, "run_times": {"relaxation_and_ground_state": ["The learned potential PET-MAD, first guess at the structure, which DFT may not use (5 atoms): 7 s on 4 vCPUs (AMD EPYC).", "Our DFT code, r²SCAN+rVV10 single point, 2 runs (5 atoms): 15 s (36 k-points) and 51 s (75 k-points, spin-polarised) on 4 vCPUs (Intel Xeon).", "Our DFT code, r²SCAN+rVV10 relaxation, 2 runs (5 atoms, 75 k-points): 26 s (2 steps) and 3.6 min (16 steps) on 4 vCPUs (Intel Xeon).", "Our DFT code, r²SCAN+rVV10 relaxation (5 atoms, 240 k-points, 2 steps): 15 s on 16 vCPUs (Intel Xeon).", "Our DFT code, r²SCAN+rVV10 single point with band energies, 4 runs (5 atoms, 75 k-points): from 14 s (bands at 6 k-points) to 21 s (bands at 38 k-points) on 4 vCPUs (Intel Xeon), summing to 64 s.", "Our DFT code, r²SCAN+rVV10+SOC single point with band energies (5 atoms, 36 k-points, bands at 9 k-points): 78 s on 4 vCPUs (Intel Xeon).", "Our DFT code, r²SCAN+rVV10+SOC single point with band energies (5 atoms, 36 k-points, with a search for the band edges over many further k-points): 69 s on 16 vCPUs (Intel Xeon).", "Together these used 53 vCPU-minutes."]}}